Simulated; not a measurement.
{"formula": "FeCoGa2", "space_group": "P4/mmm", "property": "orbital make-up of the electronic states", "method": {"name": "r²SCAN, with Löwdin's projections of the states", "program": "our DFT code", "known_error": "In our tests on 61 crystals, our DFT code and VASP agreed within 0.05 eV on a centre and 1 point on a share nine times in ten, but another choice of orbitals often changes a share by 10 to 60% of itself, and typically moves a centre by 0.1 eV, or by 0.3 for an early metal's d and 0.7 for a metal's p."}, "notes": ["Our DFT code projects the states on free atoms' orbitals, made orthogonal by Löwdin's method, and our own script averages over energy, so counts and shares are approximate.", "A shell's centre is the mean energy of the middle 80% of its filled states, over all its element's atoms, and its marks are the means around their 10% and 90% points. Its count includes its share of the bonds, so a formally empty shell has one too.", "Energies are from the Fermi level, and states are counted down to −12 eV, or −17 for Ga 4s and Ga 4p. A shell may have gaps between its marks, so its centre is a mean and needn't be a level. Weight in a distant band can pull a mark far out, and the centre too.", "Densities of states are of both spins, and are converged to about 5%, except beside narrow peaks and in dips. Those at the Fermi level are averaged over about 0.1 eV, so beside a steep edge they take in its tail.", "The rest of the states lies in shells that aren't named, such as most elements' outer s, or in no orbital, as between the atoms. Most metals' empty p shells aren't projected on, so their neighbours' counts and shares take in part of that weight.", "The remaining notes are on the crystal's structure and ground state.", "r²SCAN puts the magnetic metals Cr, Fe and Co too low in energy beside many of their compounds, so one that has been made can seem unstable, most of all where that element is among its competing phases.", "r²SCAN can give a metal moments that are too large, or that the real one lacks, and can choose the wrong order."], "caution": "The crystal's structure or ground state is in some doubt; see the notes after the results.", "values": {"filled_shells": {"Fe 3d": {"electrons_per_atom": 6.9, "centre_eV": -2.42, "lower_mark_eV": -4.5, "upper_mark_eV": -0.6}, "Co 3d": {"electrons_per_atom": 8.0, "centre_eV": -1.96, "lower_mark_eV": -4.0, "upper_mark_eV": -0.8}, "Ga 4s": {"electrons_per_atom": 1.1, "centre_eV": -7.76, "lower_mark_eV": -10.9, "upper_mark_eV": -3.7}, "Ga 4p": {"electrons_per_atom": 2.4, "centre_eV": -4.58, "lower_mark_eV": -9.2, "upper_mark_eV": -1.5}}, "states_at_the_fermi_level_per_eV_per_atom": 0.23, "mean_states_per_eV_per_atom_in_ranges_from_the_fermi_level": {"−1.5 to 0 eV": 1.01, "−0.3 to 0 eV": 0.32, "0 to 0.3 eV": 0.21, "0 to 1.5 eV": 0.55}, "shares_at_the_fermi_level_percent": {"Fe 3d": 44, "Co 3d": 36, "Ga 4p": 14, "Ga 4s": 1, "the rest": 5}, "states_at_the_fermi_level_per_eV_per_atom_of_its_element": {"Fe 3d": 0.41, "Co 3d": 0.34, "Ga 4s": 0.003, "Ga 4p": 0.067}}, "structure": {"cell": {"a": 2.786, "c": 6.301}, "sites": [["Fe", "1a", 0, 0, 0], ["Co", "1b", 0, 0, 0.5], ["Ga", "2h", 0.5, 0.5, 0.2623]], "relaxed_in": "r²SCAN", "starting_structure": "a calculated one from the Alexandria database"}, "ground_state": {"method": "r²SCAN", "program": "our DFT code", "energy_above_hull_meV_per_atom": 93, "magnetic_order": "antiferromagnetic", "kind_of_order_is_decided_in_this_method": false}, "notes_on_the_results": {"notes": ["Within 1.5 eV of the Fermi level the density of states, per eV and atom and averaged over about 0.1 eV, is highest (1.78) at −1.20 eV. It stays above half of that from −2.83 to −0.73 eV, which reaches beyond those 1.5 eV. Within 1.5 eV of the Fermi level it is lowest (0.20) at +0.30 eV.", "The remaining notes are on the crystal's structure and ground state.", "Learned potentials relaxed some other structures of this formula and put them higher, and DFT didn't calculate them, so one may still be lower.", "The magnetic order is undecided, since the lowest states are too close to rank with confidence.", "Against the structure on which the magnetic orders were first compared, the lowest one's relaxation strains the crystal by up to 3.3% and shifts atoms by up to 0.05 Å."]}, "run_times": {"this_property": ["Our DFT code, r²SCAN single point with density of states (8 atoms, 486 k-points, 3,179-point k-mesh for the density of states, spin-polarised): 28 s on 16 vCPUs (AMD EPYC)."]}}